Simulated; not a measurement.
{"formula": "Y2Pt2S7", "space_group": "Fd-3m", "property": "spin–orbit splittings at the band edges", "method": {"name": "r²SCAN with spin–orbit coupling", "program": "dft", "known_error": "In our tests on 11 semiconductors with no atom heavier than tellurium, r²SCAN's split-off energies were typically 5% under the measured ones (in Carrier and Wei, arXiv:cond-mat/0403409), while its gaps are usually too narrow, and its spin splittings have had only one test against measurement (Sakano et al., arXiv:1205.3005)."}, "notes": ["The bands, and so the gap, were made self-consistent with spin–orbit coupling, with no atom moved.", "The crystal has an inversion, which with time reversal keeps every level twofold, so no band's spins are split."], "values": {"r²SCAN_gap_without_the_coupling_eV": 0.55, "r²SCAN_gap_with_the_coupling_eV": 0.55, "valence_top_at": "X", "conduction_bottom_at": "Γ", "valence_spin_splitting_meV": 0, "valence_spin_splitting_coefficient_α_eV_Å": 0, "conduction_spin_splitting_meV": 0, "conduction_spin_splitting_coefficient_α_eV_Å": 0}, "structure": {"origin_choice": 2, "cell": {"a": 12.171}, "sites": [["Y", "16c", 0, 0, 0], ["Pt", "16d", 0.5, 0.5, 0.5], ["S", "8a", 0.125, 0.125, 0.125], ["S", "48f", 0.4141, 0.125, 0.125]], "relaxed_in": "r²SCAN", "starting_structure": "a calculated one from the Materials Project"}, "ground_state": {"method": "r²SCAN", "program": "dft", "energy_above_hull_meV_per_atom": 82, "magnetic_order": "none"}, "notes_on_the_results": {"notes": ["Without the coupling, neither edge is a threefold level that lies clear of the other bands, so no split-off energy is given.", "The remaining notes are on the crystal's structure and ground state.", "At its size, the gap in r²SCAN is typically 20 to 40% too narrow, by our tests, and can be under half the real one."]}, "run_times": {"this_property": ["r²SCAN+SOC single point with band energies (22 atoms, 4×4×4 k-mesh, with a search for the band edges over many further k-points): 10 s on 16 vCPUs (AMD EPYC)."]}}